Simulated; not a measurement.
{"formula": "La4AgGa12", "space_group": "Im-3m", "property": "plasma frequency and Fermi velocity", "method": {"name": "r²SCAN", "program": "The DFT code and BoltzTraP2 26.3.1", "known_error": "In our tests on 28 metals, its plasma frequencies missed the measured ones by 13% in the median and were mostly too high, most of all in the magnets Fe and FeSn, at 1.7 and 2.6 times the measured."}, "notes": ["BoltzTraP2 interpolated the bands from 1059 irreducible k-points. The sums over the Fermi surface are at 300 K, without spin–orbit coupling. The plasma frequency is Drude's, unscreened. All electrons are taken to have one mean free path λ, which isn't calculated. Correlations that make electrons heavier are left out."], "structure": {"cell": {"a": 8.953}, "sites": [["La", "8c", 0.25, 0.25, 0.25], ["Ag", "2a", 0, 0, 0], ["Ga", "12d", 0.25, 0, 0.5], ["Ga", "12e", 0.3124, 0, 0]], "relaxed_in": "r²SCAN", "starting_structure": "a calculated one from the Alexandria database"}, "values": {"plasma_frequency_eV": 3.97, "rms_fermi_velocity_1e5_m_per_s": 5.92, "resistivity_times_mean_free_path_1e-16_ohm_m2": 20.0}, "ground_state": {"method": "r²SCAN", "program": "dft", "energy_above_hull_meV_per_atom": 88, "magnetic_order": "none"}, "notes_on_the_results": {"notes": ["On their own k-mesh, these sums have 0.36 states per eV and atom at the Fermi level."]}, "run_times": {"this_property": ["r²SCAN single point with band energies (17 atoms, 5×5×5 k-mesh, bands at 16 k-points): 76 s on 4 vCPUs (Intel Xeon).", "r²SCAN single point with band energies, 10 runs (17 atoms, 5×5×5 k-mesh): from 12 s (bands at 35 k-points) to 3.4 min (bands at 1,059 k-points) on 16 vCPUs (Intel Xeon), summing to 9.9 min.", "BoltzTraP2, band interpolation and Boltzmann transport, 6 runs (17 atoms, 7 bands): from 3 s (16 irreducible k-points) to 21 s (1,059 irreducible k-points) on 4 vCPUs (AMD EPYC), summing to 51 s.", "Together these used 2.8 vCPU-hours."]}}